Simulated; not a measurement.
{"formula": "CaIrPtSi2", "space_group": "I-4m2", "property": "optical response and colour of a metal", "method": {"name": "r²SCAN", "program": "dft", "known_error": "In our tests on 21 metals, its reflectance near 633 nm missed the measured one by 4 percentage points in the median, but by 19 to 28 in copper, TiN and AuAl₂, and in an earlier test by 38 in VN."}, "notes": ["The spectrum is that of independent particles, without local fields or spin–orbit coupling. The free electrons' damping isn't calculated, but taken as 0.1 eV. The transitions between bands are smeared by 0.1 eV, and their lifetimes, which would smooth peaks and dips, are left out.", "A reflectance is a flat surface's at normal incidence, and the colour is that of its mirror reflection in daylight. They and ε are means over polarisations. The film is free-standing and has that mean ε, and the sunlight is AM1.5G. The sphere is far smaller than the wavelength, and a value for a range is a mean over photon energy. The dip is the lowest clear local minimum from 390 to 750 nm, and its place is only rough.", "The lowest plasmon is taken as the first energy at which ε₁ rises through zero with an ε₂ under 2, or under 5 if that zero is sharp. The strongest peak of energy loss can lie far higher. Over 8 eV ε₁ often grazes zero, so the plasmon can be many eV wide, and another zero could have counted. Its energy hasn't been tested against measurement."], "caution": "The crystal's structure or ground state is in some doubt; see the notes after the results.", "structure": {"cell": {"a": 4.052, "c": 10.214}, "sites": [["Ca", "2a", 0, 0, 0], ["Ir", "2c", 0, 0.5, 0.25], ["Pt", "2d", 0, 0.5, 0.75], ["Si", "4e", 0, 0, 0.3802]], "relaxed_in": "r²SCAN", "starting_structure": "a calculated one from the Alexandria database"}, "values": {"unscreened_plasma_energy_of_free_electrons_eV": 4.21, "least_unscreened_plasma_energy_over_polarisations_eV": 4.02, "polarisation_of_plasmon_and_onset": "along c", "lowest_plasmon_eV": 16.94, "interband_onset_eV": null, "reflectance_percent": {"450 nm": 37, "550 nm": 51, "633 nm": 57, "650 nm": 57}, "permittivity_at_633_nm": {"ε1": -2.7, "ε2": 18}, "dip_in_reflectance": {"wavelength_nm": 460, "reflectance_percent": 35}, "interband_ε2": {"0.5 eV": 21, "0.75 eV": 27, "1 eV": 29, "1.25 eV": 26, "1.5 eV": 21, "2 eV": 17, "3 eV": 11, "5 eV": 7.3}, "plasmonic_quality_−ε1/ε2_at_633_nm": 0.15, "colour_CIELAB": {"L*": 77, "a*": -1, "b*": 15, "C*": 15}, "sunlight_absorbed_by_an_opaque_piece_percent": 46, "daylight_through_a_10_nm_film_percent": 31, "width_of_hyperbolic_range_eV": 0.0, "absorption_of_a_small_sphere_in_water_um2_per_um3": {"400 to 700 nm": 20, "700 to 1350 nm": 5.2}, "mean_interband_ε2_from_800_to_2500_nm": 26}, "ground_state": {"method": "r²SCAN", "program": "dft", "energy_above_hull_meV_per_atom": 56, "magnetic_order": "none"}, "notes_on_the_results": {"notes": ["The free electrons' plasma energy is 4.21 eV (4.0 across c and 4.6 along c). The plasmon is given for light polarised along c, where the crystal conducts best. That polarisation's ε₁ first rises through zero at 0.68 eV, but with an ε₂ of 43 that is too damped to count as a plasmon. The lowest zero that is sharp, or has little loss, is the plasmon at 16.94 eV.", "Up to 8 eV, the mean ε₂ of the transitions between bands has local peaks of 29 at 1.0 eV and 11 at 3.0 eV. For light polarised along c, the ε₂ of the transitions between bands is already over 1 at 0.3 eV, the lowest energy that is looked at, so no onset is given. A clear window, in which it stays under 1 just above the plasmon, is looked for only where the plasmon lies under 5 eV.", "At 633 nm, depending on the polarisation, it reflects 55% across c and 60% along c, a contrast of 5 points.", "Between 0.5 and 5 eV, a small sphere of it in water absorbs with its most prominent peak at 2.55 eV, where its cross-section for each volume is 29 μm² per μm³ and ε is −1.9 + 6.3i for the polarisation that absorbs most. By 5 eV that cross-section has risen further, to 60. The sphere's plasmon needs ε₁ near −3.5 and a small ε₂.", "From 4.28 eV to 5.41 eV, ε₁ is negative for one polarisation and positive for another, and that is the widest of several such stretches. But to count as hyperbolic it has to be larger in size than ε₂ in both, and no such range is 0.05 eV wide. Within that stretch it comes nearest at 4.76 eV, where ε is −1.2 + 8.0i across c and 1.7 + 9.7i along c.", "The remaining notes are on the crystal's structure and ground state.", "The crystal lies 56 meV per atom above another structure of this formula, one built by analogy with a form of YIrPtSi₂, in space group P4/nmm."]}, "run_times": {"this_property": ["r²SCAN single point with independent-particle optics (5 atoms, 864 k-points, 68 bands, k·p interpolation between the k-points): 68 s on 4 vCPUs (Intel Xeon)."]}}